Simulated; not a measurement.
{"formula": "Sr2Ir4SnGe3", "space_group": "P-4m2", "property": "orbital make-up of the electronic states", "method": {"name": "r²SCAN, with Löwdin's projections of the states", "program": "our DFT code", "known_error": "In our tests on 61 crystals, our DFT code and VASP agreed within 0.05 eV on a centre and 1 point on a share nine times in ten, but another choice of orbitals often changes a share by 10 to 60% of itself, and typically moves a centre by 0.1 eV, or by 0.3 for an early metal's d and 0.7 for a metal's p."}, "notes": ["Our DFT code projects the states on free atoms' orbitals, made orthogonal by Löwdin's method, and our own script averages over energy, so counts and shares are approximate.", "A shell's centre is the mean energy of the middle 80% of its filled states, over all its element's atoms, and its marks are the means around their 10% and 90% points. Its count includes its share of the bonds, so a formally empty shell has one too.", "Energies are from the Fermi level, and states are counted down to −12 eV, or −17 for Sn 5s, Sn 5p, Ge 4s and Ge 4p. A shell may have gaps between its marks, so its centre is a mean and needn't be a level. Weight in a distant band can pull a mark far out, and the centre too.", "Densities of states are of both spins, and are converged to about 5%, except beside narrow peaks and in dips. Those at the Fermi level are averaged over about 0.1 eV, so beside a steep edge they take in its tail.", "The rest of the states lies in shells that aren't named, such as most elements' outer s, or in no orbital, as between the atoms. Most metals' empty p shells aren't projected on, so their neighbours' counts and shares take in part of that weight.", "The empty d shell of Sr is projected on for the shares, and not for the counts.", "The d shell of Sr is wide enough to take in part of the neighbours' states, so its weight at the Fermi level can be too high.", "These states are calculated without spin–orbit coupling, which would split Ir 5d and Sn 5p."], "structure": {"cell": {"a": 4.317, "c": 10.49}, "sites": [["Sr", "2g", 0, 0.5, 0.243], ["Ir", "1a", 0, 0, 0], ["Ir", "1b", 0.5, 0.5, 0], ["Ir", "2g", 0, 0.5, 0.6379], ["Sn", "1c", 0.5, 0.5, 0.5], ["Ge", "1d", 0, 0, 0.5], ["Ge", "2g", 0, 0.5, 0.8777]], "relaxed_in": "r²SCAN", "starting_structure": "a calculated one from the Alexandria database"}, "values": {"filled_shells": {"Ir 5d": {"electrons_per_atom": 8.2, "centre_eV": -2.88, "lower_mark_eV": -5.1, "upper_mark_eV": -1.3}, "Sn 5s": {"electrons_per_atom": 1.4, "centre_eV": -8.14, "lower_mark_eV": -10.8, "upper_mark_eV": -2.7}, "Sn 5p": {"electrons_per_atom": 2.6, "centre_eV": -3.93, "lower_mark_eV": -8.0, "upper_mark_eV": -0.7}, "Ge 4s": {"electrons_per_atom": 1.5, "centre_eV": -9.39, "lower_mark_eV": -10.8, "upper_mark_eV": -3.8}, "Ge 4p": {"electrons_per_atom": 2.9, "centre_eV": -3.98, "lower_mark_eV": -6.2, "upper_mark_eV": -1.0}}, "states_at_the_fermi_level_per_eV_per_atom": 0.42, "mean_states_per_eV_per_atom_in_ranges_from_the_fermi_level": {"−1.5 to 0 eV": 0.43, "−0.3 to 0 eV": 0.41, "0 to 0.3 eV": 0.51, "0 to 1.5 eV": 0.49}, "shares_at_the_fermi_level_percent": {"Ir 5d": 40, "Ge 4p": 21, "Sr 4d": 16, "Sn 5p": 10, "Ge 4s": 3, "Sn 5s": 1, "the rest": 8}, "states_at_the_fermi_level_per_eV_per_atom_of_its_element": {"Sr 4d": 0.34, "Ir 5d": 0.42, "Sn 5s": 0.057, "Sn 5p": 0.4, "Ge 4s": 0.048, "Ge 4p": 0.3}}, "ground_state": {"method": "r²SCAN", "program": "our DFT code", "energy_above_hull_meV_per_atom": 58, "magnetic_order": "none"}, "notes_on_the_results": {"notes": ["Within 1.5 eV of the Fermi level the density of states, per eV and atom and averaged over about 0.1 eV, is highest (0.71) at the lower end of that range. Within 1.5 eV of the Fermi level it is lowest (0.36) at −0.40 eV."]}, "run_times": {"this_property": ["Our DFT code, r²SCAN single point with density of states, 2 runs (10 atoms, 256 k-points, 1,575-point k-mesh for the density of states): 29 to 36 s each on 16 vCPUs (AMD EPYC).", "Of these, the runs added for the analysis of the shells (methods run: r²SCAN) used 9.6 vCPU-minutes.", "Of these, the runs added for the analysis of the Fermi level (methods run: r²SCAN) used 7.7 vCPU-minutes.", "A calculation may also rest on runs that weren't added for it."]}}